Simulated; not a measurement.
{"formula": "MgZnTeSe", "space_group": "R3m", "property": "point defect", "of": {"defect": "Pm on Zn's site"}, "method": {"name": "r²SCAN+rVV10 supercell at one k-point, searched from several starting structures in PBEsol, corrected for its size, and set against HSE06's band edges, with the 4f electrons of Pm held in the core, as many as Pm³⁺ has", "program": "VASP 6.6.1, with our DFT code for the band edges and the permittivity, and pydefect 0.10.1 for the correction", "known_error": "This sort of defect wasn't checked systematically, but donors' levels deeper than 0.1 eV were 0.4 eV from measured ones on average, and anion vacancies' 0.6 eV; any level at which the 4f shell of Pm gains or loses an electron is missing, and so is any charge that needs one; formation energies were 0.5 eV off for Schottky and Frenkel pairs, nearly all in halides, and a like calculation of neutral oxygen vacancies was 0.8 eV off."}, "notes": ["Charges from +1 to −3 were calculated, in a supercell of 48 atoms whose images lie 11.3 Å apart. There, at one mean-value k-point, away from Γ, VASP relaxed 23 defect structures with PBEsol, and then, with r²SCAN+rVV10, the best at each charge that the defect held. A relaxation stops, often at its first step in the second functional, once it is predicted to gain under 4 meV more in the first or 8 meV in the second, and that gain is counted. One that runs out of steps may have up to 50 meV left. The size correction (after Kumagai and Oba) uses a static permittivity of 8.4.", "The 4f electrons of Pm are held in the core, so any band edge, level or trapping that they would bring is left out.", "This Pm has its usual valence at a charge of +1, so at −1 the last electrons may be trapped on the host's atoms beside it. Only the nearest neighbours are listed, so longer bonds may be left out. HSE06 often makes so wide a gap too narrow, by a few tenths of an eV or, in the widest, by over 2 eV, so levels may lie further from one edge or both than is given, and one just inside the true gap may be missed. The edges' error also passes into the formation energies of charged states, and of those with a shallow or localised carrier.", "The remaining notes are on the crystal's structure and ground state.", "The gap in r²SCAN+rVV10 is typically 20 to 30% too narrow, by our tests.", "With spin–orbit coupling a gap in r²SCAN+rVV10 is usually too narrow, so it needn't be nearer the real one than the gap without."], "caution": "Some of these results are doubtful; see the notes after them.", "structure": {"cell": {"a": 4.263, "c": 20.817}, "sites": [["Mg", "3a", 0, 0, 0], ["Zn", "3a", 0, 0, 0.4881], ["Te", "3a", 0, 0, 0.8654], ["Se", "3a", 0, 0, 0.37]], "relaxed_in": "r²SCAN+rVV10", "starting_structure": "a calculated one, made by putting other elements into a structure from the Materials Project or the Crystallography Open Database and relaxing it with the learned potential PET-OMat"}, "values": {"host_band_gap_eV": 2.54, "stable_charges": [1, -1], "further_charges_may_be_stable": true, "transition_levels": [{"charges": "+1/-1", "above_valence_band_eV": 2.12, "below_conduction_band_eV": 0.42}], "formation_energy_with_fermi_level_at_valence_band_top_eV": {"+1": 0.63, "-1": 4.87, "-2": 7.83, "-3": 10.32}, "formation_energy_with_fermi_level_in_mid_gap_eV": 1.9, "growth_for_these_energies": {"favours_the_defect": "most", "chemical_potentials_from_elements_at_0_K_eV": {"Pm": -2.78, "Zn": -0.03}, "in_equilibrium_with": ["the phases into which the crystal would decompose, in its place", "solid ZnTe from the Materials Project", "solid Pm₂Te₃ (structure by analogy)", "solid PmZn₁₁ (structure by analogy)"]}}, "ground_state": {"method": "r²SCAN+rVV10", "program": "our DFT code", "energy_above_hull_meV_per_atom": 38, "magnetic_order": "none"}, "notes_on_the_results": {"notes": ["Aligned by the mean electrostatic potential, HSE06's valence-band top lies 0.27 eV below r²SCAN+rVV10's, and its conduction-band bottom 0.10 eV above r²SCAN+rVV10's, whose gap is 2.16 eV with the supercell's settings. These values leave out spin–orbit coupling, which narrows the ground state's gap by 0.25 eV. Unless it is said below, a deep level stays put while those edges move, so its depth changes by that edge's shift.", "The level (+1/−1) takes more than one electron at once, but there the charge 0 lies 0.05 eV higher with its electron self-trapped (and its self-interaction taken out), so near that a negative U isn't shown.", "At a charge of +1, it has 1 Se at 2.76 Å and 3 Te at 2.97 Å, where Zn had 1 Se at 2.46 Å and 3 Te at 2.63 Å. At a charge of −1, it has 1 Se at 2.79 Å, 1 Zn at 2.91 Å and 3 Te at 2.97 to 3.07 Å, where Zn had 1 Se at 2.46 Å and 3 Te at 2.63 Å, and lies 0.3 Å off the site, and one Zn atom has moved 1.6 Å towards the defect's site.", "At a charge of −3 it or the atoms near it can rearrange, but the best such structure that was found misses being stable by 0.38 eV where it comes nearest: it has 1 Se at 2.77 Å, 2 Zn at 2.91 Å and 3 Te at 3.08 to 3.14 Å, where Zn had 1 Se at 2.46 Å and 3 Te at 2.63 Å, and lies 0.5 Å off the site, and 2 Zn atoms have moved 1.6 Å towards the defect's site.", "These energies put the crystal 38 meV per atom above its competing phases of other formulas, so it is taken as level with them, which narrows the chemical potentials' range or fixes them.", "The following capture's numbers are only for information, and aren't settled, since one of its two states is never stable. At a charge of 0 the defect can capture a hole from the valence-band top, which frees 2.17 eV. The atoms then move, by 4.7 amu^½ Å in mass-weighted distance, and give 0.19 eV to phonons, so the emission peaks at 1.98 eV. Of that relaxation, 0.08 eV is the correction for the cell's size, mostly for the ions' polarisation beyond it. The motion and its forces are only those within the cell. By the forces that set off that motion, the phonons' mean energy is 18 meV, and so the Huang–Rhys factor is 10. That makes the band 0.14 eV wide at half its height in the cold, and 0.24 eV at 300 K. The two states' parabolas cross 5.1 eV up, which is the classical barrier to capture without light. Any error in HSE06's gap passes into these energies. This capture is at the level (+1/0), 2.17 eV above the valence-band top and 0.36 eV below the conduction-band bottom. That isn't among the levels above, since the state at a charge of 0 misses being stable by 0.05 eV where it comes nearest. In that state the electron traps itself. 70% of its orbital is on one Pm. The Pm's bond to Se, of 2.76 Å, lengthens by 0.02 Å, and its 3 bonds to Te, of 2.97 Å, change by between −0.01 and +0.04 Å. The Pm moves 0.19 Å relative to those neighbours.", "With the Fermi level at the valence-band top, the formation energy is 2.81 eV at a charge of 0. By these runs that charge is never stable.", "The supercell's shape and volume were held, and the strain around this Pm reaches its images, so the formation energies may be too high or too low."]}, "run_times": {"this_property": ["Our DFT code, r²SCAN single point, 2 runs (4 atoms): 8 s (108 k-points) and 24 s (392 k-points) on 4 vCPUs.", "Our DFT code, r²SCAN single point with band energies, 2 runs (4 atoms, 108 k-points): 4 s (bands at 3 k-points) and 12 s (bands at 68 k-points) on 4 vCPUs (Intel Xeon).", "Our DFT code, HSE06 single point (4 atoms, 108 k-points): 14 s on 16 vCPUs (AMD EPYC).", "Our DFT code, r²SCAN single point with band energies (4 atoms, 196 k-points, bands at 4 k-points): 7 s on 4 vCPUs (AMD EPYC).", "Our DFT code, r²SCAN DFPT Γ-point phonons, permittivity and Born charges with their ground state (4 atoms, 196 k-points, further k-points of its own for the field's response): 57 s on 4 vCPUs (AMD EPYC).", "pydefect, finite-size charge corrections, 30 runs: 2 to 4 s each on 4 vCPUs, summing to 91 s.", "Its runs, timed or not, include those on the perfect crystal, and any on an element, but not those behind its hull of competing phases."]}}